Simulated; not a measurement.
{"formula": "Ti2Nb6Sn", "space_group": "C2/m", "property": "Bader charges", "method": {"name": "r²SCAN, with Bader's analysis of the density", "program": "our DFT code", "known_error": "In our tests on over 100 crystals, our DFT code's and VASP's mean charges of an element differed by 0.01 e in the median, and by about 0.3 e at most, in perchlorates, where our DFT code's match a calculation with all the electrons."}, "notes": ["Sites are numbered by element in the order of the structure's list, and are given only where an element's atoms differ by 0.05 e or more.", "A Bader charge is not an oxidation state: in a salt it's usually smaller, and in an alloy it also counts how the atoms share the space.", "Our own script averages the atoms' charges, and gives any maximum of the density on a bond between two like atoms of a non-metal or metalloid to those atoms.", "Electrons between the atoms, as in an electride, count as an atom's unless the density has a maximum there.", "The values leave out spin–orbit coupling."], "values": {"mean_charges_e": {"Ti": 0.93, "Nb": -0.14, "Sn": -1.05}, "charges_of_unlike_sites_e": {"Nb1": -0.11, "Nb2": -0.13, "Nb3": -0.17}, "mean_basin_volumes_Å3": {"Ti": 12.3, "Nb": 19.1, "Sn": 24.3}}, "structure": {"cell": {"a": 13.775, "b": 4.713, "c": 5.514, "beta": 113.81}, "sites": [["Ti", "4i", 0.1205, 0, 0.573], ["Nb", "4i", 0.2312, 0, 0.1317], ["Nb", "4i", 0.3377, 0, 0.6734], ["Nb", "4i", 0.4459, 0, 0.2394], ["Sn", "2a", 0, 0, 0]], "relaxed_in": "r²SCAN", "starting_structure": "a calculated one from the Alexandria database"}, "ground_state": {"method": "r²SCAN", "program": "our DFT code", "energy_above_hull_meV_per_atom": 82, "magnetic_order": "none"}, "run_times": {"this_property": ["Our DFT code, r²SCAN single point with Bader charges (9 atoms, 576 k-points): 26 s on 16 vCPUs (Intel Xeon)."]}}